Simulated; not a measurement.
{"formula": "Ti4VMn5", "space_group": "P4/mmm", "property": "magnetocrystalline anisotropy and orbital moments", "method": {"name": "r²SCAN with spin–orbit coupling, in the projected form, by second variation, summed by tetrahedra", "program": "dft", "known_error": "On 20 ferromagnetic metals in our tests, given their measured structures and orders, it had the measured easy direction for 16 and the anisotropy constant within a factor of two for 10, but another order can reverse its sign. r²SCAN has no unique form for spins that can tilt. On 60 random magnets with small cells, in the DFT code but with smearing, older PAW data and coarser k-meshes, the spin–orbit part in its multicollinear form, which we trust less, differed from the projected form's by a median of 21%, and had the other sign for 6. In the projected form, second variation came within 10% of self-consistent runs for 56 of the 58 of those that had both."}, "notes": ["The anisotropy is for 0 K, and includes the dipolar energy. We haven't tested the orbital moments against measurements.", "The remaining notes are on the crystal's structure and ground state.", "r²SCAN can give a metal moments that are too large, or that the real one lacks, and can choose the wrong order."], "caution": "Some of these results are doubtful; see the notes after them.", "structure": {"cell": {"a": 3.008, "c": 15.14}, "sites": [["Ti", "2g", 0, 0, 0.2019], ["Ti", "2g", 0, 0, 0.3951], ["V", "1a", 0, 0, 0], ["Mn", "1d", 0.5, 0.5, 0.5], ["Mn", "2h", 0.5, 0.5, 0.0945], ["Mn", "2h", 0.5, 0.5, 0.2987]], "relaxed_in": "r²SCAN", "starting_structure": "a calculated one from the Alexandria database"}, "values": {"anisotropy_constant_MJ_per_m3": 0.0014, "anisotropy_energy_meV_per_magnetic_atom": 0.0002, "easy_axis": "c", "direction_is_clear_of_the_k_point_error": false, "spin_magnetisation_T": 0.33, "orbital_moments_μB": {"spins along c": {"Ti1": -0.01, "Ti2": -0.009, "V": -0.023, "Mn1": 0.009, "Mn2": 0.01, "Mn3": 0.012}, "spins along a": {"Ti1": -0.011, "Ti2": -0.009, "V": -0.023, "Mn1": 0.01, "Mn2": 0.01, "Mn3": 0.011}}}, "ground_state": {"method": "r²SCAN", "program": "dft", "energy_above_hull_meV_per_atom": 1, "magnetic_order": "ferrimagnetic"}, "notes_on_the_results": {"notes": ["In the calculated order, spins are opposed in all of the Mn2–V pairs at 2.56 Å and in none of the Mn2–Mn2 pairs at 2.86 Å. An element's sites are numbered as they come in the structure. The real crystal's pattern can be another.", "Spin–orbit coupling is added to the collinear state by second variation. In r²SCAN the spin moments within atomic spheres are Ti1 −0.79, Ti2 −0.77, V −1.92, Mn1 2.55, Mn2 2.56, Mn3 1.49 μB. The magnetic atoms are taken to be those of V, Mn1, Mn2 and Mn3.", "The easy axis comes out as c. Spins at right angles to it, along a, cost 0.0002 meV per magnetic atom more, so K = 0.0014 MJ/m³, to within about 0.0048 from the k-points and how they are summed. K is too near its error, so which direction is easier isn't settled.", "In meV per magnetic atom, the energy along a less that along c is made of +0.0025 from spin–orbit coupling in second variation with smearing, +0.0000 from removing the smearing and −0.0023 from the dipolar fields between the atoms (without a sample's shape). Half the change in each element's spin–orbit energy is Ti +0.0004, V +0.0007, Mn +0.0012. That splits what two elements cause together equally between them, and would add up to the first part if second order were exact.", "Orbital moments are means over a site's atoms, projected on orthogonalised (Löwdin) atomic orbitals, in second variation, and positive where parallel to the atom's spin.", "The anisotropy field 2|K|/M would be 0.0106 T and the hardness 0.13, but no field, magnetic hardness or energy product is given as a value, since K's sign isn't settled.", "The dipolar part is summed over the spin density of the run without spin–orbit coupling. It leaves out each atom's field on itself, taking an atom to be all the points that lie nearest to it. With touching spheres as the atoms, it would be −0.0019 meV per magnetic atom, in place of −0.0023.", "In its projected form, r²SCAN sees the spin density only along the direction that is being tested, so a tilt of the spins away from that direction has no exchange field.", "The finest k-mesh has 2,304 points. The directions' energies are summed on it by tetrahedra, which have no smearing but converge more slowly with the k-mesh. The density, the spin and orbital moments and the elements' shares have a Gaussian smearing of 0.1 eV. The PAW data and the cutoff, of 528 eV, are the defaults of the DFT code."]}, "run_times": {"this_property": ["r²SCAN single point (10 atoms, 288 k-points, spin-polarised): 34 s on 4 vCPUs (Intel Xeon).", "NumPy and SciPy, dipolar sum over the spin density: 8 s on 4 vCPUs (Intel Xeon).", "r²SCAN single point with force-theorem magnetic anisotropy, continued from the converged state (10 atoms, 288 k-points, 2,304-point k-mesh for the non-self-consistent bands, spin-polarised): 3.2 min on 4 vCPUs (Intel Xeon).", "Together these used 16 vCPU-minutes."]}}